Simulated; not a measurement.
{"material": "amorphous Si₅₈Y₃₇Al₅ oxynitride with 15% N", "nominal_atomic_percent": {"Al": 1.88, "N": 9.37, "O": 53.11, "Si": 21.76, "Y": 13.88}, "how_its_cells_were_made": "The learned potential PET-MAD-S 1.6 cooled 6 melts of about 98 atoms (starting temperature 3700 to 4300 K) at 82 to 94 K/ps, with its pressure corrected to DFT's, to 45% of their starting temperature, and then to 300 K in a few ps. VASP, in r²SCAN+rVV10 without spin, then relaxed each glass's atoms and volume at 0 K. Springs kept the hot anions from pairing. So fast a quench leaves more disorder than a real glass has, and the composition may really crystallise or unmix.", "cell": "Number 6 of 6. One cell's values scatter about the glass's.", "atoms_in_the_cell": {"Al": 2, "N": 9, "O": 51, "Si": 21, "Y": 13}, "structure": {"method": "A learned potential's quench, last relaxed in r²SCAN+rVV10 by our DFT code.", "cubic_cell_side_angstrom": 10.804, "positions_angstrom": {"Al": [[8.36, 10.57, 5.25], [1.99, 5.55, 6.67]], "N": [[9.75, 2.94, 6.9], [6.4, 10.15, 1.52], [5.93, 0.4, 8.96], [8.11, 0.02, 7.03], [0.71, 1.85, 4.86], [8.41, 5.37, 7.64], [6.79, 7.84, 0.18], [4.34, 9.61, 10.58], [10.31, 3.96, 4.22]], "O": [[9.11, 7.16, 1.44], [4.69, 7.95, 1.91], [2.14, 3.32, 3.06], [1.51, 3.08, 8.89], [8.7, 1.59, 4.68], [1.11, 0.65, 7.36], [4.06, 2.47, 1.71], [3.76, 10.14, 7.73], [3.06, 1.26, 10.15], [3.9, 3.74, 9.66], [9.7, 9.73, 4.56], [3.36, 6.3, 9.97], [7.11, 6.59, 2.74], [4.52, 9.92, 3.54], [3.6, 5.5, 7.56], [1.79, 7.11, 1.13], [6.85, 3.87, 2.78], [5.53, 0.73, 6.28], [2.04, 0.33, 2.1], [6.48, 6.86, 6.53], [3.1, 0.91, 5.64], [6.54, 2.91, 0.16], [10.58, 8.94, 7.5], [9.9, 4.09, 9.26], [5.46, 8.44, 8.38], [5.79, 1.22, 3.34], [8.82, 1.63, 9.86], [9.18, 8.06, 9.55], [7.06, 9.93, 4.3], [8.84, 3.1, 1.33], [1.36, 10.07, 4.99], [0.28, 6.98, 3.48], [7.27, 4.81, 5.1], [2.38, 8.43, 3.17], [2.16, 7.24, 6.23], [4.53, 3.47, 4.11], [5.82, 5.39, 9.06], [0.25, 9.1, 1.78], [6.84, 2.49, 7.35], [8.99, 6.77, 5.38], [9.58, 0.55, 1.4], [0.23, 2.48, 0.24], [2.05, 4.36, 5.41], [3.71, 2.1, 7.74], [1.08, 7.57, 9.5], [4.03, 5.22, 2.23], [0.01, 9.98, 9.89], [7.56, 5.2, 0.53], [1.11, 5.04, 10.62], [0.4, 5.41, 7.38], [4.48, 7.46, 4.49]], "Si": [[0.5, 3.7, 9.99], [10.64, 8.55, 9.03], [7.34, 3.74, 1.29], [7.79, 5.96, 6.16], [6.12, 10.46, 3.16], [3.0, 2.49, 9.13], [1.09, 7.83, 2.38], [1.46, 0.63, 5.83], [3.97, 8.39, 3.28], [6.73, 0.84, 7.51], [4.05, 0.75, 6.95], [3.71, 3.74, 2.66], [9.9, 2.63, 5.25], [7.56, 6.72, 1.19], [4.92, 9.84, 8.98], [1.16, 3.54, 4.37], [9.51, 1.88, 0.5], [4.21, 5.22, 9.07], [1.83, 6.48, 10.47], [9.9, 4.49, 7.6], [5.54, 8.84, 0.79]], "Y": [[9.92, 0.73, 8.13], [2.02, 10.29, 0.19], [5.26, 1.15, 0.32], [9.23, 5.8, 3.46], [7.22, 7.18, 8.77], [6.56, 2.67, 4.81], [7.46, 3.66, 9.0], [0.07, 0.13, 3.2], [4.28, 7.62, 6.68], [5.53, 5.63, 3.74], [0.2, 8.16, 5.55], [3.47, 1.14, 3.43], [8.95, 9.24, 0.67]]}}, "density": {"method": "The volume that VASP's r²SCAN+rVV10 gave after the learned potential's quench.", "known_error": "It was 4% from the measured density (root mean square) in 45 oxide glasses and dense films.", "g_per_cm3": 3.61}, "thermal_conductivity": {"method": "Calculated by the harmonic theory of Allen and Feldman, in r²SCAN+rVV10 without spin, by our plane-wave PAW DFT code. That relaxed the cell's atoms again at its volume, to 0.003 eV/Å, and found its force constants by perturbation theory, at 500 eV and Γ. They were interpolated to 4×4×4 wavevectors, with the long-ranged forces of the Born charges. A mode's diffusivity sums its couplings to the others by the heat flux, and we gave that sum's delta function a Gaussian's standard deviation of 1.4 meV, which is four spacings of the lower half of the modes. The modes have Bose–Einstein statistics, and the structure is frozen at every temperature. Anharmonicity, the long free paths of sound waves, any electrons' heat and a film's interfaces are left out.", "known_error": "It usually reads low, and it failed its check on films. For about 55 bulk oxide glasses at room temperature, it gave a median 0.8 of the measured value, and 0.65 to 1.1 for eight in ten. About a quarter of those were measured as diffusivities, which we multiplied by our own heat capacities. For 19 oxide and nitride films the median was 0.8 too, but that range was 0.5 to 1.6, and it predicted the changes between one laboratory's films no better than assuming none. In–Zn and In–Ga–Zn oxides read 0.45 to 0.75, and no oxide of Hf or Zr could be checked. Other temperatures are nearly unchecked, and the cold values can be much lower still, as Si₃N₄'s was at 100 K.", "at_300_k_w_per_m_k": 0.751, "along_x_y_and_z_at_300_k_w_per_m_k": [0.781, 0.735, 0.736], "by_temperature_w_per_m_k": {"100 K": 0.401, "150 K": 0.54, "200 K": 0.634, "250 K": 0.701, "300 K": 0.751, "400 K": 0.818, "500 K": 0.859, "600 K": 0.885}}, "dielectric_response": {"method": "Perturbation theory in r²SCAN+rVV10 by our DFT code, on a shifted 2×2×2 mesh, with the ions' part from the harmonic modes at Γ. One soft mode can dominate that part in a cell.", "known_error": "These weren't themselves checked against measurements. In 356 oxide cells both constants were a median 2% above those of a method in VASP, whose static constant erred by about 25% against measured oxides. That one was 1.6 to 1.8 times too high for five of nine films with much La or Zr, and only 0.4 to 0.6 of the four highest measured constants, those of Nb₂O₅, SrTa₂O₆, LaLuO₃ and a bismuth borate.", "electronic_dielectric_constant": 3.14, "static_dielectric_constant": 9.68, "mean_born_charges_e": {"Al": 2.69, "N": -2.29, "O": -1.94, "Si": 3.17, "Y": 3.66}}, "run_times": ["r²SCAN+rVV10 relaxation, perturbation theory with a field and Allen–Feldman sums in our DFT code (96 atoms): 385 s on 16 vCPUs (AMD EPYC)."]}